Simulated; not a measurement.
{"formula": "K3Sn(HF2)F6", "space_group": "C2/c", "property": "spin–orbit splittings at the band edges", "method": {"name": "r²SCAN with spin–orbit coupling", "program": "dft", "known_error": "In our tests on 11 semiconductors with no atom heavier than tellurium, r²SCAN's split-off energies were typically 5% under the measured ones (in Carrier and Wei, arXiv:cond-mat/0403409), while its gaps are usually too narrow, and its spin splittings have had only one test against measurement (Sakano et al., arXiv:1205.3005)."}, "notes": ["The bands, and so the gap, were made self-consistent with spin–orbit coupling, with no atom moved.", "The crystal has an inversion, which with time reversal keeps every level twofold, so no band's spins are split.", "Coordinates of k are in the reciprocal axes of the conventional cell.", "The remaining notes are on the crystal's structure and ground state.", "The gap of a halide in r²SCAN is typically 25 to 35% too narrow, by our tests."], "values": {"r²SCAN_gap_without_the_coupling_eV": 6.34, "r²SCAN_gap_with_the_coupling_eV": 6.34, "valence_top_at": "near k = (0.42, 0.08, 0)", "conduction_bottom_at": "Γ", "valence_spin_splitting_meV": 0, "valence_spin_splitting_coefficient_α_eV_Å": 0, "conduction_spin_splitting_meV": 0, "conduction_spin_splitting_coefficient_α_eV_Å": 0}, "structure": {"cell": {"a": 8.911, "b": 13.764, "c": 6.835, "beta": 86.55}, "sites": [["K", "4e", 0, 0.1502, 0.25], ["K", "8f", 0.2196, 0.3988, 0.2865], ["Sn", "4e", 0, 0.6798, 0.25], ["H", "4a", 0, 0, 0], ["F", "4e", 0, 0.5369, 0.25], ["F", "4e", 0, 0.8231, 0.25], ["F", "8f", 0.0365, 0.3179, 0.0335], ["F", "8f", 0.1249, 0.0149, 0.0046], ["F", "8f", 0.2181, 0.3168, 0.6794]], "relaxed_in": "r²SCAN", "starting_structure": "a measured one from the Crystallography Open Database"}, "ground_state": {"method": "r²SCAN", "program": "dft", "energy_above_hull_meV_per_atom": 0, "magnetic_order": "none"}, "notes_on_the_results": {"notes": ["Without the coupling, neither edge is a threefold level that lies clear of the other bands, so no split-off energy is given."]}, "run_times": {"this_property": ["r²SCAN+SOC single point with band energies (26 atoms, 24 k-points, with a search for the band edges over many further k-points): 24 s on 16 vCPUs (AMD EPYC)."]}}